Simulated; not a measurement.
{"step": "cyclo[C(CH2CH3)(SiCl2)CHCHCHCH]* → cyclo[C(CH2CH3)(SiCl)CHCHCHCH]* + Cl*", "face": "IrSi(011)", "about": "Part of a network of reactions for the thermal atomic layer deposition of IrSi on itself. The slab was cut from the crystal at rev-vdW-DF2's lattice (a = 5.556, b = 3.295, c = 6.265 Å), and is 7.4 Å thick, with its lowest 50% of atoms held and Si outermost. In rev-vdW-DF2 it had the lowest surface energy, by only 1 to 3%, of 38 endings of 9 low-index faces that aren't polar, each in its smallest cell, at chemical potentials midway between those of the film's equilibria with its two neighbouring solids. In rev-vdW-DF2's tests of this slab with Cl, CO and an adatom, a finer k-mesh than the energies' moved an energy of adsorption by up to 0.03 eV (1.6%), and more held layers by 0.07 eV (4.1%), where the percentages are of those energies' mean size.", "method": "Plane-wave PAW DFT in our DFT code. rev-vdW-DF2 made the structures and vibrations, from starts that learned potentials proposed, and r²SCAN+rVV10, optB88-vdW and RPBE are single points on those structures. optB88-vdW is close kin to rev-vdW-DF2, so their agreement shows little, and RPBE has no dispersion, so it binds large fragments too weakly. A star marks what is adsorbed. Each fragment is alone in its cell on a clean face, where a film that grows is crowded and rough. Energies are electronic, with no zero-point energy unless they say so. The slab is Ir48Si48, with its lowest 48 atoms held, in a cell of 1.57 nm² by 27.5 Å, with a dipole correction. Its k-mesh is 2×2 shifted for structures and 2×2 shifted for energies, which are extrapolated from a Gaussian smearing of 0.2 eV. Each energy had a search for lower electronic states. rev-vdW-DF2's also tested for a magnet, and the other methods have spin only where it found one. Wavenumbers are with the slab held still, so by the reduced mass the stretch of a bond to one of its atoms is too low, by up to about half where that atom is much the lighter. Reactants and products are each at their lowest found, and apart, from runs that aren't among those timed here. Atoms count as bonded within 1.22 times the sum of their covalent radii plus 0.1 Å, and hollows of different stacking aren't told apart.", "search": "The learned potential PET-MAD began 18 scans and 40 guesses with the bonds half made, and refined the lowest, which it also tried at 24 other places. Another learned potential climbed from 32 copies of the lowest tops. DFT tried 3 of the lowest paths, and a lower one may exist. Moves between sites and conformers are taken to be faster than the step. One calculator jumped between all these structures, which is the likely cause of any warning on its trajectory's energy.", "known_errors": ["Against 15 barriers of small molecules on Ru, Rh, Ir and NiAl, derived from measurements (three are those of functionals that match molecular beams, one of them RPBE), the mean absolute error was 0.41 eV (46% of the mean size) in rev-vdW-DF2, 0.50 (55%) in r²SCAN+rVV10, 0.35 (39%) in optB88-vdW and 0.16 (18%) in RPBE. On average rev-vdW-DF2 put the 7 from the gas 0.56 eV (77%) too low, the 5 splittings on the surface 0.29 eV (31%) too low and the 3 recombinations 0.28 eV (22%) too high. In rev-vdW-DF2, 29 differences between them of over 0.2 eV (0.87 on average) were 58% off, and 86% had the right sign. So rev-vdW-DF2 missed our pass mark (0.2 eV and 25%, with differences under 50% off and 85% right in sign). RPBE met it. Trends between faces are barely tested. No measured case had a halogen, a precursor or a large ligand, or was on Mo or a silicide.", "A random 162 steps were searched again on PET-MAD alone, about three times as hard and from another seed. In rev-vdW-DF2 its top was over 0.1 eV lower (about 14% of a typical barrier) in 24, and that much higher in 11. Only 10 of the lower ones were converged saddles that lead to the products, and those were at most 0.5 eV lower.", "As a test of the program alone, VASP made r²SCAN+rVV10 single points on the same structures for 1099 steps of smaller fragments without spin. Its barriers differed from our DFT code's by a mean 0.004 eV (0.6% of their mean size), and by at most 0.03."], "outcome": "The top is a saddle that was converged on DFT's forces, with a negative curvature along its mode. DFT relaxations from its two sides gave the structures before and after it. Those could stop at 0.05 eV/Å, so either may be a shelf and no true minimum.", "top_above_the_reactants_eV": {"rev-vdW-DF2": 0.39, "r²SCAN+rVV10": 0.41, "optB88-vdW": 0.45, "RPBE": 0.32, "range": "0.13 eV, 33% of their mean size (0.06 eV without RPBE)"}, "reaction_energy_eV": {"rev-vdW-DF2": -0.03, "r²SCAN+rVV10": -0.04, "optB88-vdW": -0.01, "RPBE": -0.21, "range": "0.20 eV, of values near zero (0.03 eV without RPBE)", "signs": "too near zero to tell"}, "rates": {"about": "By transition-state theory, at kT/h over the highest in free energy of the top and the two sides, with no tunnelling, diffusion or count of equivalent paths. Where two fragments meet, a constant is per site, and is to be multiplied by both coverages. The adsorbate's atoms vibrate harmonically on a rigid slab, with imaginary modes and those under 50 cm⁻¹ raised to that, which understates the entropy of what is loosely bound.", "°C": [200, 300, 400], "forward": {"rev-vdW-DF2_zero_point_change_to_the_top_eV": -0.03, "rev-vdW-DF2_prefactor_over_the_top_at_300_°C_per_s": "5.1e+12", "log10_rate_constant_per_s": {"rev-vdW-DF2": [8.8, 9.6, 10.1], "r²SCAN+rVV10": [8.6, 9.4, 9.9], "optB88-vdW": [8.2, 9.0, 9.6], "RPBE": [9.7, 10.2, 10.6], "range": [1.5, 1.2, 1.0], "range_without_RPBE": [0.6, 0.6, 0.5]}}, "backward": {"rev-vdW-DF2_zero_point_change_to_the_top_eV": -0.01, "rev-vdW-DF2_prefactor_over_the_top_at_300_°C_per_s": "1.9e+12", "log10_rate_constant_per_s": {"rev-vdW-DF2": [7.8, 8.6, 9.2], "r²SCAN+rVV10": [7.6, 8.4, 9.0], "optB88-vdW": [7.5, 8.3, 8.9], "RPBE": [6.7, 7.7, 8.4], "range": [1.1, 0.9, 0.8], "range_without_RPBE": [0.3, 0.3, 0.3]}}}, "in_rev-vdW-DF2": {"apart": {"cyclo[C(CH2CH3)(SiCl2)CHCHCHCH]*": "Si to 1 Ir; C to 1 Si (×2); C to 1 Ir (×2)", "cyclo[C(CH2CH3)(SiCl)CHCHCHCH]*": "Si to 2 Ir; C to 1 Si (×2); C to 1 Ir", "Cl*": "Cl to 1 Si"}, "along_the_path": {"before": {"eV_against_the_top_on_the_structures_mesh": -0.4, "parting_Si9–Cl10_Å": 2.12, "bonded": "Si to 1 Ir; C to 1 Si (×2); C to 1 Ir (×2)"}, "top": {"eV_against_the_top_on_the_structures_mesh": 0.0, "parting_Si9–Cl10_Å": 2.89, "bonded": "Si to 2 Ir and 1 Si; Cl to 1 Si; C to 1 Si (×2); C to 1 Ir (×2)"}, "after": {"eV_against_the_top_on_the_structures_mesh": -0.04, "parting_Si9–Cl10_Å": 3.57, "bonded": "Si to 2 Ir and 1 Si; Cl to 1 Si; C to 1 Si (×2); C to 1 Ir (×2)"}}, "at_the_top": {"bonds_to_the_slab_Å": {"Si9–Ir(s)": [2.31, 2.77], "Si9–Si(s)": [2.8], "Cl10–Si(s)": [2.21], "C12–Si(s)": [1.99], "C14–Ir(s)": [2.48], "C16–Ir(s)": [2.37], "C18–Si(s)": [1.92]}, "own_bonds_Å": {"C1–C5": 1.53, "C5–C8": 1.53, "C8–Si9": 1.93, "Si9–Cl11": 2.12, "C8–C12": 1.58, "C12–C14": 1.5, "C14–C16": 1.4, "C8–C18": 1.56, "C16–C18": 1.52}, "bader_charge_e": -1.15, "bader_charges_e": {"C1": 0.03, "C5": 0.06, "C8": -0.56, "Si9": 1.87, "Cl10": -0.69, "Cl11": -0.71, "C12": -0.57, "C14": -0.1, "C16": -0.09, "C18": -0.6}, "work_function_eV": {"clean": 4.95, "with_it": 4.54}, "d_band_centre_of_the_bonded_atoms_when_clean_eV": -2.12, "largest_move_of_a_slab_atom_Å": 0.24, "wavenumbers_cm-1": "53i 71 75 88 118 125 132 159 170 192 211 234 250 265 280 364 383 392 472 488 616 659 719 749 768 780 821 880 895 914 930 954 983 1026 1048 1062 1077 1111 1176 1223 1265 1284 1310 1364 1410 1430 1449 1452 2927 2943 2972 2975 3008 3011 3014 3080 3099", "structure_Å": "C1 0.00 0.00 4.84; H2 -0.21 -1.07 4.74; H3 1.06 0.15 4.61; H4 -0.15 0.27 5.90; C5 -0.91 0.85 3.95; H6 -0.69 1.92 4.10; H7 -1.96 0.70 4.25; C8 -0.78 0.55 2.45; Si9 -2.16 1.24 1.29; Cl10 -2.93 3.90 2.15; Cl11 -3.89 0.58 2.32; C12 -1.09 -0.95 2.08; H13 -1.71 -1.47 2.82; C14 0.25 -1.56 1.77; H15 0.44 -2.63 1.83; C16 1.23 -0.58 1.63; H17 2.30 -0.79 1.66; C18 0.67 0.80 1.93; H19 1.28 1.38 2.64; Ir(s) -1.42 0.97 -0.88; Ir(s) -4.00 2.00 -0.64; Si(s) -1.66 -1.29 0.20; Si(s) -3.73 4.29 0.14; Ir(s) 0.64 -1.02 -0.62; Si(s) 0.82 1.42 0.12"}}, "run_times": ["a search for a fragment's poses with the learned potential PET-MAD (115 atoms): 959 s on 16 vCPUs (Intel Xeon).", "a search for a step's saddles with the learned potential PET-MAD (115 atoms): 796 s on 16 vCPUs (Intel Xeon).", "rev-vdW-DF2 search for a saddle and its ends in our DFT code, with the learned potential PET-MAD choosing the steps, 2 runs (115 atoms): 611 to 1,150 s each on 16 vCPUs (Intel Xeon).", "rev-vdW-DF2 relaxation of a slab in our DFT code (96 atoms): 55 s on 16 vCPUs (AMD EPYC).", "rev-vdW-DF2 single point on a slab in our DFT code, with a search for lower electronic states, 3 runs (96 to 115 atoms): 26 to 372 s each on 16 vCPUs (AMD EPYC).", "r²SCAN+rVV10 single point on a slab in our DFT code, with a search for lower electronic states, 2 runs (96 to 115 atoms): 161 to 270 s each on 16 vCPUs (AMD EPYC, Intel Xeon).", "optB88-vdW single point on a slab in our DFT code, with a search for lower electronic states, 2 runs (96 to 115 atoms): 31 to 52 s each on 16 vCPUs (AMD EPYC).", "RPBE single point on a slab in our DFT code, with a search for lower electronic states, 2 runs (96 to 115 atoms): 26 to 95 s each on 16 vCPUs (AMD EPYC, Intel Xeon).", "searches for saddles and their ends with a learned potential, and not DFT (115 atoms): 18 s on one shared H100.", "rev-vdW-DF2 force constants of an adsorbate by finite differences in our DFT code, 4 runs (115 atoms): 857 to 1,498 s each on 16 vCPUs (AMD EPYC, Intel Xeon)."]}